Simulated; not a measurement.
{"material": "amorphous Si₁O₀.₄₄N₁.₀₄ on Ga₂AsP", "family": "amorphous insulators on silicon, germanium and other cubic channels", "design": {"channel": "Ga2AsP", "host": "Si", "guest": "Si", "share": 0.4, "nitrogen": 0.7}, "what": "one periodic stack of amorphous Si₁O₀.₄₄N₁.₀₄ and Ga₂AsP(001), with two interfaces", "formula": "Ga48As20N72O30P20Si63", "method": "A stack is periodic, with two abrupt interfaces on Ga₂AsP(001), and has no native oxide, interlayer, hydrogen or fixed charge. Both of the channel's faces end in Ga. The insulator has just enough extra anions to take the electrons of the faces' cut bonds. The channel is an unstrained, ordered cell of eight atoms, and not a random alloy. The insulator was melted and quenched between the faces by the learned potential PET-MAD, with every mass set to 25 u, under restraints that keep the channel whole, its back bonds free of anions, the anions apart and the film unpolarised. Then r²SCAN relaxed it for up to about eight steps at one k-point, with the channel's inner planes held, and lined up the two sides by the potentials at their atoms. The insulator's edges are medians over 5 cells of the glass alone, which PET-MAD quenched and r²SCAN relaxed. They are from PBE0 with 1/ε∞ of exact exchange, in one snapshot of PET-MAD's zero-point and 300 K vibrations. The channel's edges are HSE06's at r²SCAN's lattice, with the valence edge raised as spin–orbit coupling raises r²SCAN's. The code is our DFT code, but for the channel's lattice and spin–orbit shift and the glass's ε∞, which are VASP's.", "check_against_measurements": {"summary": "This method failed its check, against internal photoemission from one group on 12 channels and photoemission from seven groups on silicon. Between channels, a change in the insulator's conduction edge over the channel's valence edge was 0.68 eV off (root mean square), where 0.5 was allowed and predicting no change gives 0.70. A change of insulator was 0.69 eV off for electrons, against 0.64, and 0.87 for holes, against 0.92. Without silica, both were about twice as far off as predicting no change. Against internal photoemission, the conduction edges of insulators other than silica lay 0.5 eV too low on silicon, on average, and 0.5 eV too high on germanium. Barriers for holes were 0.7 eV too high on average, and Al₂O₃'s and HfO₂'s on silicon 0.9 to 2.3 eV too high. Nine of the alloy channels weren't compared, SiGe among them. The channel's gap, which the barrier for electrons subtracts, is unchecked, as are the density, the permittivity and the bonds.", "properties": {}}, "caveats": ["The potential feels no long-range field, and it sets where the ions near the interface end up, and so the interface's dipole. Melting eight pairs again in r²SCAN moved their mean barriers by up to 0.7 eV, and the standard errors leave that out.", "A stack has a gap if r²SCAN gives it over 0.3 eV at its one k-point. The others are averaged in, and the mean is unsound if they are the majority.", "By our own rule, a cell is partly crystallised if its cations' strongest Bragg peak is over half a perfect crystal's. Glassy ones have 0.15 to 0.4 of it, and some lie between.", "The hybrid's gaps of these glasses can miss those of real films by about 2 eV either way. Silica's is 9.9 eV against a measured 8.9 (Afanas'ev and Stesmans, 2000)."], "this_stack": {"electron_barrier_ev": 2.428, "hole_barrier_ev": 1.545, "r2scan_gap_at_one_k_point_ev": 1.318}, "mean_of_all_stacks": {"electron_barrier_ev": 2.354, "hole_barrier_ev": 1.619, "percent_with_a_gap": 60.0}, "partly_crystallised": false, "strongest_bragg_peak_of_the_cations": 0.205, "mean_atom_of_the_channel_faces": {"bonds_to_insulator_anions": 1.75, "bonds_to_insulator_cations": 0.25, "bonds_along_the_face": 0.0, "share_with_under_four_bonds": 0.312}, "largest_force_left_ev_angstrom": 0.092, "quench_ps": 13.8, "structure_from_learned_potential": {"lattice_angstrom": [[11.115, 0.0, 0.0], [0.0, 11.115, 0.0], [0.0, 0.0, 32.01]], "sites_fractional": [["Ga", 0.0403, 0.0243, 0.4198], ["Ga", 0.2255, 0.2283, 0.4144], ["Ga", 0.0124, 0.4905, 0.4377], ["Ga", 0.2725, 0.7733, 0.4454], ["Ga", 0.4784, 0.9663, 0.4384], ["Ga", 0.7784, 0.2783, 0.4318], ["Ga", 0.5265, 0.4732, 0.4367], ["Ga", 0.7784, 0.764, 0.4499], ["P", 0.1075, 0.3741, 0.3842], ["As", 0.3925, 0.1142, 0.3869], ["P", 0.1343, 0.8607, 0.3907], ["As", 0.3823, 0.6198, 0.3998], ["P", 0.6375, 0.3705, 0.3862], ["As", 0.8773, 0.1275, 0.3891], ["P", 0.6272, 0.8615, 0.399], ["As", 0.8894, 0.638, 0.3955], ["Ga", 0.9983, 0.2471, 0.3424], ["Ga", 0.2502, 0.9962, 0.347], ["Ga", 0.0069, 0.7499, 0.3466], ["Ga", 0.2484, 0.5041, 0.3499], ["Ga", 0.5086, 0.2498, 0.3455], ["Ga", 0.738, 0.9941, 0.3498], ["Ga", 0.5025, 0.7431, 0.351], ["Ga", 0.7557, 0.5113, 0.349], ["P", 0.125, 0.125, 0.3038], ["As", 0.375, 0.375, 0.3038], ["P", 0.125, 0.625, 0.3038], ["As", 0.375, 0.875, 0.3038], ["P", 0.625, 0.125, 0.3038], ["As", 0.875, 0.375, 0.3038], ["P", 0.625, 0.625, 0.3038], ["As", 0.875, 0.875, 0.3038], ["Ga", 0.0044, 0.0, 0.2604], ["Ga", 0.2456, 0.25, 0.2604], ["Ga", 0.0044, 0.5, 0.2604], ["Ga", 0.2456, 0.75, 0.2604], ["Ga", 0.5044, 0.0, 0.2604], ["Ga", 0.7456, 0.25, 0.2604], ["Ga", 0.5044, 0.5, 0.2604], ["Ga", 0.7456, 0.75, 0.2604], ["P", 0.125, 0.375, 0.217], ["As", 0.375, 0.125, 0.217], ["P", 0.125, 0.875, 0.217], ["As", 0.375, 0.625, 0.217], ["P", 0.625, 0.375, 0.217], ["As", 0.875, 0.125, 0.217], ["P", 0.625, 0.875, 0.217], ["As", 0.875, 0.625, 0.217], ["Ga", 0.0044, 0.25, 0.1736], ["Ga", 0.2456, 0.0, 0.1736], ["Ga", 0.0044, 0.75, 0.1736], ["Ga", 0.2456, 0.5, 0.1736], ["Ga", 0.5044, 0.25, 0.1736], ["Ga", 0.7456, 0.0, 0.1736], ["Ga", 0.5044, 0.75, 0.1736], ["Ga", 0.7456, 0.5, 0.1736], ["P", 0.125, 0.125, 0.1302], ["As", 0.375, 0.375, 0.1302], ["P", 0.125, 0.625, 0.1302], ["As", 0.375, 0.875, 0.1302], ["P", 0.625, 0.125, 0.1302], ["As", 0.875, 0.375, 0.1302], ["P", 0.625, 0.625, 0.1302], ["As", 0.875, 0.875, 0.1302], ["Ga", 0.9989, 0.0073, 0.0895], ["Ga", 0.2472, 0.2518, 0.0865], ["Ga", 0.9962, 0.5129, 0.083], ["Ga", 0.2431, 0.7462, 0.0865], ["Ga", 0.5082, 1.0, 0.0854], ["Ga", 0.7353, 0.2597, 0.0883], ["Ga", 0.4992, 0.5057, 0.0861], ["Ga", 0.7512, 0.7419, 0.0857], ["P", 0.1338, 0.3903, 0.042], ["As", 0.3829, 0.1397, 0.0393], ["P", 0.1048, 0.8755, 0.0461], ["As", 0.383, 0.6393, 0.0418], ["P", 0.6185, 0.3798, 0.0418], ["As", 0.8723, 0.1414, 0.0484], ["P", 0.6325, 0.8691, 0.0444], ["As", 0.876, 0.6429, 0.0319], ["Ga", 0.0268, 0.2432, 0.0094], ["Ga", 0.2608, 0.9761, 0.0166], ["Ga", 0.9711, 0.8393, 0.9855], ["Ga", 0.265, 0.5109, 0.9975], ["Ga", 0.4842, 0.2919, 0.9904], ["Ga", 0.7536, 0.0047, 0.0065], ["Ga", 0.5401, 0.744, 0.9918], ["Ga", 0.7266, 0.5128, 0.9958], ["N", 0.8561, 0.2634, 0.803], ["Si", 0.1135, 0.7127, 0.7381], ["N", 0.2778, 0.4158, 0.5113], ["N", 0.0282, 0.7764, 0.5383], ["Si", 0.611, 0.2969, 0.6711], ["Si", 0.1559, 0.9325, 0.7826], ["O", 0.2033, 0.9956, 0.9541], ["N", 0.1818, 0.0932, 0.5999], ["Si", 0.8277, 0.3688, 0.906], ["O", 0.6541, 0.5651, 0.4572], ["N", 0.0378, 0.322, 0.5769], ["O", 0.0743, 0.7525, 0.9541], ["N", 0.014, 0.0518, 0.8964], ["O", 0.3583, 0.389, 0.9639], ["Si", 0.8925, 0.6957, 0.5431], ["N", 0.1454, 0.1153, 0.4516], ["N", 0.8506, 0.9248, 0.6958], ["Si", 0.9041, 0.261, 0.5962], ["N", 0.4342, 0.2027, 0.8541], ["N", 0.7168, 0.197, 0.48], ["N", 0.8758, 0.9734, 0.9656], ["N", 0.6012, 0.2003, 0.633], ["Si", 0.0418, 0.0414, 0.6181], ["Si", 0.9225, 0.0996, 0.9364], ["Si", 0.5862, 0.661, 0.7586], ["O", 0.7506, 0.4285, 0.856], ["Si", 0.412, 0.7033, 0.5921], ["O", 0.6697, 0.8623, 0.8602], ["Si", 0.3893, 0.0754, 0.8801], ["O", 0.1097, 0.6514, 0.6919], ["N", 0.7961, 0.7845, 0.5752], ["Si", 0.7743, 0.4793, 0.5752], ["N", 0.8373, 0.025, 0.8382], ["Si", 0.7998, 0.4042, 0.6676], ["Si", 0.0184, 0.9318, 0.5336], ["N", 0.6043, 0.8297, 0.9409], ["Si", 0.4688, 0.1107, 0.5272], ["O", 0.9006, 0.7058, 0.6679], ["O", 0.9564, 0.1596, 0.6291], ["N", 0.3869, 0.6911, 0.8388], ["N", 0.2647, 0.3774, 0.6013], ["O", 0.486, 0.7676, 0.7702], ["N", 0.7374, 0.6972, 0.7429], ["Si", 0.7199, 0.5792, 0.8426], ["Si", 0.5723, 0.5954, 0.6696], ["Si", 0.994, 0.5943, 0.6694], ["O", 0.8564, 0.423, 0.4578], ["N", 0.3513, 0.1623, 0.4986], ["N", 0.6519, 0.455, 0.668], ["O", 0.4837, 0.3114, 0.6968], ["N", 0.241, 0.5704, 0.942], ["N", 0.8636, 0.9629, 0.514], ["N", 0.5843, 0.5902, 0.9734], ["Si", 0.1072, 0.2314, 0.7074], ["N", 0.2316, 0.3978, 0.8804], ["O", 0.5634, 0.2797, 0.9398], ["Si", 0.6029, 0.5307, 0.9258], ["N", 0.0996, 0.8715, 0.736], ["O", 0.0694, 0.949, 0.6555], ["O", 0.3861, 0.9485, 0.8548], ["Si", 0.5499, 0.9249, 0.5587], ["Si", 0.5754, 0.9772, 0.9391], ["N", 0.5011, 0.5886, 0.7188], ["Si", 0.3074, 0.8968, 0.9406], ["N", 0.0725, 0.4311, 0.8152], ["N", 0.9989, 0.6576, 0.7637], ["N", 0.7708, 0.2632, 0.6922], ["O", 0.6085, 0.3305, 0.8003], ["Si", 0.6758, 0.7235, 0.6028], ["Si", 0.6916, 0.0074, 0.8539], ["N", 0.2278, 0.2444, 0.8082], ["N", 0.222, 0.6779, 0.491], ["Si", 0.1754, 0.5277, 0.4927], ["O", 0.7819, 0.0878, 0.7507], ["N", 0.3188, 0.4216, 0.7548], ["N", 0.2677, 0.6633, 0.7482], ["N", 0.9077, 0.5563, 0.566], ["Si", 0.3827, 0.2909, 0.7313], ["Si", 0.3093, 0.8191, 0.8542], ["N", 0.5728, 0.9982, 0.5045], ["N", 0.2546, 0.1444, 0.8931], ["N", 0.5141, 0.3613, 0.4834], ["Si", 0.7161, 0.0467, 0.4877], ["O", 0.4608, 0.6379, 0.636], ["Si", 0.3473, 0.7349, 0.7859], ["Si", 0.788, 0.7753, 0.6924], ["Si", 0.2475, 0.0431, 0.4824], ["Si", 0.7938, 0.1219, 0.7991], ["Si", 0.0057, 0.952, 0.7022], ["N", 0.8272, 0.6585, 0.4964], ["N", 0.3346, 0.9238, 0.4646], ["Si", 0.2645, 0.9665, 0.5696], ["N", 0.0636, 0.3379, 0.745], ["O", 0.9938, 0.838, 0.8582], ["N", 0.627, 0.0623, 0.8985], ["Si", 0.2919, 0.1439, 0.7723], ["N", 0.6696, 0.7233, 0.6583], ["N", 0.8064, 0.9303, 0.4716], ["N", 0.5657, 0.2134, 0.5481], ["Si", 0.8602, 0.63, 0.774], ["Si", 0.3451, 0.5487, 0.7237], ["Si", 0.1367, 0.1016, 0.9229], ["N", 0.1676, 0.9774, 0.5254], ["N", 0.0617, 0.6162, 0.8825], ["Si", 0.1545, 0.6815, 0.9209], ["Si", 0.3277, 0.4628, 0.9179], ["N", 0.4381, 0.1931, 0.7685], ["O", 0.967, 0.3935, 0.8928], ["N", 0.0704, 0.0228, 0.8096], ["Si", 0.2805, 0.2607, 0.8573], ["N", 0.8304, 0.4715, 0.7764], ["N", 0.6351, 0.6363, 0.8845], ["Si", 0.3679, 0.3168, 0.4838], ["N", 0.2523, 0.202, 0.7245], ["Si", 0.1817, 0.3697, 0.7798], ["O", 0.8347, 0.7397, 0.9068], ["Si", 0.4985, 0.6015, 0.8536], ["Si", 0.8125, 0.9366, 0.568], ["Si", 0.6627, 0.175, 0.9346], ["O", 0.9076, 0.4846, 0.6874], ["N", 0.1393, 0.2957, 0.6589], ["N", 0.8111, 0.2181, 0.9247], ["N", 0.5417, 0.7828, 0.5787], ["N", 0.1476, 0.5566, 0.5506], ["Si", 0.984, 0.984, 0.8483], ["O", 0.3822, 0.5806, 0.5658], ["Si", 0.8423, 0.1251, 0.707], ["Si", 0.9368, 0.7104, 0.8682], ["N", 0.0789, 0.5263, 0.6304], ["Si", 0.692, 0.7762, 0.9008], ["N", 0.8424, 0.6553, 0.8298], ["N", 0.999, 0.1135, 0.7105], ["O", 0.7969, 0.191, 0.5712], ["Si", 0.6319, 0.3037, 0.511], ["N", 0.6743, 0.998, 0.5808], ["O", 0.2829, 0.003, 0.7715], ["N", 0.415, 0.0049, 0.5628], ["Si", 0.5307, 0.2051, 0.8097], ["O", 0.4213, 0.9982, 0.9277], ["N", 0.7249, 0.4227, 0.5276], ["N", 0.9578, 0.9786, 0.5801], ["N", 0.2575, 0.8007, 0.904], ["N", 0.7411, 0.4589, 0.936], ["Si", 0.9571, 0.375, 0.7819], ["N", 0.0473, 0.178, 0.9579], ["N", 0.6263, 0.0775, 0.9758], ["O", 0.2941, 0.5026, 0.678], ["Si", 0.6574, 0.1578, 0.5889], ["Si", 0.7656, 0.5193, 0.4856], ["O", 0.3212, 0.3452, 0.4377], ["N", 0.2766, 0.7974, 0.5763], ["Si", 0.1989, 0.4365, 0.6477], ["Si", 0.7468, 0.3705, 0.8045], ["O", 0.6774, 0.5801, 0.5903], ["N", 0.2322, 0.8176, 0.8088], ["Si", 0.1735, 0.7173, 0.5408], ["N", 0.6432, 0.1039, 0.8161], ["Si", 0.0355, 0.4841, 0.5813], ["O", 0.3563, 0.8546, 0.9855], ["N", 0.5979, 0.5832, 0.8093], ["Si", 0.0828, 0.4624, 0.8674], ["Si", 0.1627, 0.2535, 0.6058], ["N", 0.4677, 0.5008, 0.8956], ["Si", 0.2856, 0.4724, 0.5603], ["N", 0.8252, 0.3832, 0.6143]]}, "structure_after_r2scan": {"lattice_angstrom": [[11.115, 0.0, 0.0], [0.0, 11.115, 0.0], [0.0, 0.0, 32.01]], "sites_fractional": [["Ga", 0.0383, 0.0177, 0.4217], ["Ga", 0.2201, 0.2254, 0.4171], ["Ga", 0.0107, 0.4849, 0.4398], ["Ga", 0.2728, 0.7643, 0.4469], ["Ga", 0.4664, 0.9619, 0.4305], ["Ga", 0.7773, 0.2697, 0.433], ["Ga", 0.5265, 0.4669, 0.4382], ["Ga", 0.7821, 0.7561, 0.4514], ["P", 0.1058, 0.371, 0.3852], ["As", 0.3851, 0.1169, 0.3852], ["P", 0.134, 0.8565, 0.3912], ["As", 0.3833, 0.6148, 0.4006], ["P", 0.6376, 0.3663, 0.387], ["As", 0.8777, 0.1229, 0.3895], ["P", 0.627, 0.859, 0.3981], ["As", 0.889, 0.6328, 0.3962], ["Ga", 0.9968, 0.2451, 0.343], ["Ga", 0.245, 0.9933, 0.3465], ["Ga", 0.0053, 0.7482, 0.347], ["Ga", 0.247, 0.5021, 0.3506], ["Ga", 0.5091, 0.25, 0.3453], ["Ga", 0.7361, 0.992, 0.3499], ["Ga", 0.5019, 0.741, 0.351], ["Ga", 0.7535, 0.508, 0.3495], ["P", 0.125, 0.125, 0.3038], ["As", 0.375, 0.375, 0.3038], ["P", 0.125, 0.625, 0.3038], ["As", 0.375, 0.875, 0.3038], ["P", 0.625, 0.125, 0.3038], ["As", 0.875, 0.375, 0.3038], ["P", 0.625, 0.625, 0.3038], ["As", 0.875, 0.875, 0.3038], ["Ga", 0.0044, 0.0, 0.2604], ["Ga", 0.2456, 0.25, 0.2604], ["Ga", 0.0044, 0.5, 0.2604], ["Ga", 0.2456, 0.75, 0.2604], ["Ga", 0.5044, 0.0, 0.2604], ["Ga", 0.7456, 0.25, 0.2604], ["Ga", 0.5044, 0.5, 0.2604], ["Ga", 0.7456, 0.75, 0.2604], ["P", 0.125, 0.375, 0.217], ["As", 0.375, 0.125, 0.217], ["P", 0.125, 0.875, 0.217], ["As", 0.375, 0.625, 0.217], ["P", 0.625, 0.375, 0.217], ["As", 0.875, 0.125, 0.217], ["P", 0.625, 0.875, 0.217], ["As", 0.875, 0.625, 0.217], ["Ga", 0.0044, 0.25, 0.1736], ["Ga", 0.2456, 0.0, 0.1736], ["Ga", 0.0044, 0.75, 0.1736], ["Ga", 0.2456, 0.5, 0.1736], ["Ga", 0.5044, 0.25, 0.1736], ["Ga", 0.7456, 0.0, 0.1736], ["Ga", 0.5044, 0.75, 0.1736], ["Ga", 0.7456, 0.5, 0.1736], ["P", 0.125, 0.125, 0.1302], ["As", 0.375, 0.375, 0.1302], ["P", 0.125, 0.625, 0.1302], ["As", 0.375, 0.875, 0.1302], ["P", 0.625, 0.125, 0.1302], ["As", 0.875, 0.375, 0.1302], ["P", 0.625, 0.625, 0.1302], ["As", 0.875, 0.875, 0.1302], ["Ga", 0.9978, 0.0084, 0.0897], ["Ga", 0.2467, 0.2521, 0.0865], ["Ga", 0.9964, 0.5128, 0.0834], ["Ga", 0.2415, 0.7472, 0.0865], ["Ga", 0.5077, 0.001, 0.0854], ["Ga", 0.735, 0.2587, 0.0885], ["Ga", 0.5004, 0.505, 0.0862], ["Ga", 0.7513, 0.7411, 0.0859], ["P", 0.133, 0.3908, 0.0423], ["As", 0.3818, 0.1389, 0.0391], ["P", 0.1006, 0.8744, 0.0468], ["As", 0.3818, 0.6383, 0.0421], ["P", 0.6185, 0.3779, 0.0421], ["As", 0.8719, 0.1415, 0.048], ["P", 0.6329, 0.8694, 0.045], ["As", 0.8765, 0.6416, 0.0321], ["Ga", 0.0247, 0.2453, 0.0088], ["Ga", 0.2555, 0.9773, 0.0181], ["Ga", 0.9723, 0.8393, 0.9847], ["Ga", 0.2635, 0.51, 0.9978], ["Ga", 0.4811, 0.2939, 0.9916], ["Ga", 0.757, 0.0018, 0.0063], ["Ga", 0.5401, 0.7372, 0.9943], ["Ga", 0.7283, 0.5089, 0.9963], ["N", 0.8529, 0.2608, 0.8047], ["Si", 0.1126, 0.7045, 0.7403], ["N", 0.28, 0.407, 0.5136], ["N", 0.029, 0.766, 0.539], ["Si", 0.6082, 0.2858, 0.6729], ["Si", 0.1502, 0.9253, 0.7839], ["O", 0.1955, 0.9942, 0.9562], ["N", 0.1806, 0.0844, 0.6006], ["Si", 0.8233, 0.3637, 0.9056], ["O", 0.6541, 0.5578, 0.4584], ["N", 0.037, 0.3134, 0.5786], ["O", 0.0742, 0.7459, 0.9558], ["N", 0.0176, 0.0541, 0.8959], ["O", 0.3558, 0.3874, 0.9651], ["Si", 0.893, 0.6856, 0.5445], ["N", 0.145, 0.1081, 0.453], ["N", 0.849, 0.9233, 0.6965], ["Si", 0.9034, 0.2518, 0.5974], ["N", 0.4343, 0.2067, 0.8544], ["N", 0.7147, 0.1864, 0.4803], ["N", 0.8771, 0.9713, 0.9644], ["N", 0.5973, 0.1917, 0.634], ["Si", 0.0414, 0.0318, 0.6192], ["Si", 0.9223, 0.0978, 0.9355], ["Si", 0.5836, 0.657, 0.7604], ["O", 0.7451, 0.4241, 0.8569], ["Si", 0.4126, 0.6947, 0.5943], ["O", 0.6659, 0.8598, 0.8631], ["Si", 0.4098, 0.0768, 0.8837], ["O", 0.1087, 0.6362, 0.6954], ["N", 0.7957, 0.7734, 0.5763], ["Si", 0.7742, 0.4691, 0.5767], ["N", 0.8302, 0.0229, 0.843], ["Si", 0.7973, 0.392, 0.6693], ["Si", 0.0198, 0.9215, 0.5348], ["N", 0.6019, 0.8243, 0.9429], ["Si", 0.4711, 0.0987, 0.5282], ["O", 0.903, 0.7018, 0.6716], ["O", 0.9569, 0.1502, 0.6298], ["N", 0.3874, 0.6918, 0.8413], ["N", 0.2622, 0.3697, 0.6035], ["O", 0.4832, 0.7633, 0.7715], ["N", 0.7353, 0.6938, 0.7447], ["Si", 0.7173, 0.5759, 0.8443], ["Si", 0.5722, 0.5856, 0.6719], ["Si", 0.9919, 0.5854, 0.6719], ["O", 0.8548, 0.416, 0.4582], ["N", 0.3546, 0.1518, 0.4987], ["N", 0.6501, 0.444, 0.67], ["O", 0.4795, 0.3019, 0.6976], ["N", 0.2415, 0.5691, 0.9424], ["N", 0.865, 0.9516, 0.5145], ["N", 0.5847, 0.585, 0.975], ["Si", 0.1038, 0.224, 0.7095], ["N", 0.2296, 0.3934, 0.8816], ["O", 0.5587, 0.2765, 0.941], ["Si", 0.6008, 0.5253, 0.9272], ["N", 0.1002, 0.8628, 0.7365], ["O", 0.0686, 0.938, 0.6562], ["O", 0.391, 0.949, 0.858], ["Si", 0.5524, 0.9163, 0.5609], ["Si", 0.5665, 0.9699, 0.9416], ["N", 0.4999, 0.5823, 0.7208], ["Si", 0.2987, 0.8932, 0.9436], ["N", 0.0708, 0.4258, 0.8165], ["N", 0.9967, 0.6544, 0.7663], ["N", 0.7668, 0.2494, 0.6931], ["O", 0.606, 0.3286, 0.7993], ["Si", 0.6758, 0.7127, 0.6045], ["Si", 0.6818, 0.0048, 0.8555], ["N", 0.2233, 0.2366, 0.8105], ["N", 0.2238, 0.6685, 0.4927], ["Si", 0.1766, 0.5182, 0.4955], ["O", 0.7853, 0.0788, 0.7544], ["N", 0.3157, 0.4147, 0.7564], ["N", 0.267, 0.6581, 0.7508], ["N", 0.9077, 0.5459, 0.5671], ["Si", 0.3793, 0.2837, 0.7326], ["Si", 0.3115, 0.8221, 0.8564], ["N", 0.5779, 0.9861, 0.509], ["N", 0.2649, 0.1417, 0.8965], ["N", 0.5154, 0.3519, 0.4838], ["Si", 0.7165, 0.0361, 0.4901], ["O", 0.4611, 0.6299, 0.6382], ["Si", 0.3453, 0.7316, 0.7885], ["Si", 0.7863, 0.7693, 0.6946], ["Si", 0.2488, 0.0348, 0.4833], ["Si", 0.793, 0.1183, 0.8023], ["Si", 0.0069, 0.9445, 0.7031], ["N", 0.8287, 0.6495, 0.4974], ["N", 0.335, 0.9177, 0.4629], ["Si", 0.2654, 0.9585, 0.5715], ["N", 0.0601, 0.3304, 0.747], ["O", 0.99, 0.8354, 0.8623], ["N", 0.5935, 0.0607, 0.8977], ["Si", 0.2887, 0.1381, 0.7744], ["N", 0.6713, 0.7124, 0.6599], ["N", 0.8081, 0.9217, 0.4724], ["N", 0.5662, 0.2034, 0.5492], ["Si", 0.8581, 0.6272, 0.776], ["Si", 0.3433, 0.5423, 0.7261], ["Si", 0.1396, 0.1024, 0.9235], ["N", 0.17, 0.9663, 0.5261], ["N", 0.0596, 0.6119, 0.8836], ["Si", 0.1536, 0.6788, 0.9213], ["Si", 0.3256, 0.4595, 0.9186], ["N", 0.435, 0.1865, 0.7695], ["O", 0.9626, 0.3897, 0.8931], ["N", 0.0552, 0.012, 0.8083], ["Si", 0.2814, 0.2549, 0.859], ["N", 0.829, 0.4685, 0.7781], ["N", 0.6336, 0.6329, 0.8863], ["Si", 0.3692, 0.3082, 0.4856], ["N", 0.249, 0.1963, 0.7265], ["Si", 0.1792, 0.3621, 0.7817], ["O", 0.8324, 0.734, 0.9093], ["Si", 0.4975, 0.6, 0.8556], ["Si", 0.8127, 0.9257, 0.5702], ["Si", 0.655, 0.1705, 0.9345], ["O", 0.9033, 0.4761, 0.6885], ["N", 0.1376, 0.2883, 0.661], ["N", 0.8035, 0.21, 0.9226], ["N", 0.5424, 0.7733, 0.5805], ["N", 0.1483, 0.5476, 0.5523], ["Si", 0.9789, 0.9794, 0.85], ["O", 0.3829, 0.5716, 0.568], ["Si", 0.8398, 0.1075, 0.7089], ["Si", 0.9343, 0.7059, 0.8704], ["N", 0.0772, 0.5192, 0.6324], ["Si", 0.6903, 0.7718, 0.9031], ["N", 0.8394, 0.6528, 0.8319], ["N", 0.9979, 0.1046, 0.7108], ["O", 0.7968, 0.1821, 0.572], ["Si", 0.632, 0.2931, 0.5122], ["N", 0.6768, 0.9879, 0.5844], ["O", 0.2759, 0.9982, 0.7732], ["N", 0.4154, 0.9948, 0.5641], ["Si", 0.5275, 0.2051, 0.8103], ["O", 0.4148, 0.9899, 0.9332], ["N", 0.7251, 0.4132, 0.5285], ["N", 0.9583, 0.9687, 0.5809], ["N", 0.2535, 0.8003, 0.9053], ["N", 0.7392, 0.4529, 0.9367], ["Si", 0.9549, 0.3711, 0.7838], ["N", 0.0449, 0.1802, 0.9574], ["N", 0.6298, 0.0707, 0.9749], ["O", 0.2939, 0.4956, 0.68], ["Si", 0.6576, 0.1484, 0.5907], ["Si", 0.7648, 0.511, 0.4871], ["O", 0.3189, 0.3394, 0.4399], ["N", 0.277, 0.7886, 0.5781], ["Si", 0.1977, 0.4294, 0.6501], ["Si", 0.7438, 0.3673, 0.8051], ["O", 0.6771, 0.5698, 0.5916], ["N", 0.2316, 0.8158, 0.8114], ["Si", 0.1751, 0.7091, 0.5427], ["N", 0.6404, 0.1038, 0.8178], ["Si", 0.0348, 0.4748, 0.5834], ["O", 0.3421, 0.8497, 0.9888], ["N", 0.5955, 0.5812, 0.8112], ["Si", 0.0812, 0.4577, 0.8687], ["Si", 0.1607, 0.2453, 0.6082], ["N", 0.4661, 0.4977, 0.8969], ["Si", 0.2862, 0.4637, 0.5628], ["N", 0.8241, 0.3733, 0.6157]]}, "definitions": "The barrier for holes is the channel's valence edge less the insulator's, and that for electrons is the insulator's conduction edge less the channel's. By our own rule, the glass's valence edge passes over one filled level for every 20 anions, which in oxides usually puts it 0.2 to 0.7 eV under the highest, and with nitrogen can put it further. Its conduction edge passes over up to as many empty levels that are spread over fewer than ten atoms.", "run_times": ["r²SCAN and HSE06 on the channel's crystal in our DFT code (8 atoms): 49 s on 16 vCPUs (AMD EPYC).", "melt, quench and vibrations of the glass with PET-MAD, 6 runs (129 atoms): 2,822 to 3,154 s each on 4 vCPUs (AMD EPYC).", "r²SCAN relaxation of the glass in our DFT code, 5 runs (129 atoms): 83 to 142 s each on 16 vCPUs (AMD EPYC, Intel Xeon).", "levels of the glass in our DFT code, once with HSE06 and twice with dielectric-dependent PBE0, 5 runs (129 atoms): 141 to 441 s each on 16 vCPUs (AMD EPYC, Intel Xeon).", "r²SCAN relaxation of the glass in our DFT code, with no result: 363 s on 16 vCPUs (Intel Xeon).", "melt and quench of the insulator on the channel with PET-MAD, 10 runs (253 atoms): 692 to 1,811 s each on 16 vCPUs (AMD EPYC, Intel Xeon).", "r²SCAN relaxation of the stack in our DFT code, 10 runs (253 atoms): 152 to 381 s each on 16 vCPUs (AMD EPYC, Intel Xeon)."]}